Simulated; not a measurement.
{"formula": "C6H4O2NCl", "space_group": "P-1", "property": "relaxed structure and formation energy", "method": {"name": "r²SCAN+rVV10", "program": "dft", "known_error": "On molecular and organic crystals with hydrogen in our tests, none with a Hubbard U, it put 14 formation energies 0.1 eV per atom below their measured enthalpies, and made volumes 5% too small, on average. Its competing phases and elements may have used any of our builds. Put on one zero, their energies agreed within 0.13 meV per atom in nine of ten, but about one magnetic run in fifty ended in another state."}, "notes": ["The hull is built from a list of measured and predicted phases of these elements, in the same method. Most of those were relaxed by a learned potential and then loosely by DFT, which in a few left the potential's cell as it was.", "The formation energy leaves out zero-point energy, which matters with so much hydrogen.", "The cohesive energy is relative to free atoms, and not to free molecules.", "An organic compound can lie far above the hull and still keep, since its bonds change only over high barriers.", "A label such as C1 counts that element's sites, in the structure's order.", "The formation energy is relative to graphite, H₂ molecules, O₂ molecules, N₂ molecules and Cl₂ molecules.", "In a crystal of molecules, the gap in r²SCAN+rVV10 was typically 35 to 45% narrower than by G₀W₀ in our tests."], "structure": {"cell": {"a": 3.675, "b": 5.708, "c": 14.505, "alpha": 88.98, "beta": 91.83, "gamma": 102.46}, "sites": [["C", "2i", 0.0531, 0.3194, 0.3955], ["C", "2i", 0.0787, 0.1802, 0.3122], ["C", "2i", 0.104, 0.918, 0.1612], ["C", "2i", 0.0988, 0.0608, 0.694], ["C", "2i", 0.2783, 0.2904, 0.2371], ["C", "2i", 0.2905, 0.1574, 0.1589], ["H", "2i", 0.1946, 0.6842, 0.4903], ["H", "2i", 0.259, 0.1532, 0.6377], ["H", "2i", 0.4242, 0.4768, 0.24], ["H", "2i", 0.44, 0.2343, 0.0988], ["O", "2i", 0.1823, 0.7931, 0.5441], ["O", "2i", 0.2385, 0.5255, 0.4057], ["N", "2i", 0.0852, 0.1912, 0.7687], ["Cl", "2i", 0.1189, 0.7414, 0.0654]], "relaxed_in": "r²SCAN+rVV10", "before_relaxation": {"source": "a measured one from the Crystallography Open Database", "space_group": "P-1", "cell": {"a": 3.741, "b": 5.761, "c": 14.737, "alpha": 90.13, "beta": 90.75, "gamma": 103.17}, "sites": [["C", "2i", 0.0467, 0.3207, 0.3933], ["C", "2i", 0.0704, 0.1814, 0.3099], ["C", "2i", 0.0995, 0.9189, 0.1599], ["C", "2i", 0.1058, 0.0586, 0.6973], ["C", "2i", 0.2706, 0.2907, 0.236], ["C", "2i", 0.2852, 0.158, 0.1588], ["H", "2i", 0.2018, 0.7032, 0.5034], ["H", "2i", 0.2427, 0.1324, 0.6471], ["H", "2i", 0.3947, 0.454, 0.239], ["H", "2i", 0.4164, 0.2265, 0.107], ["O", "2i", 0.1871, 0.7945, 0.5471], ["O", "2i", 0.228, 0.5249, 0.4044], ["N", "2i", 0.0917, 0.1905, 0.7715], ["Cl", "2i", 0.1166, 0.7428, 0.0648]]}}, "values": {"formation_energy_eV_per_atom": -0.332, "energy_above_hull_meV_per_atom": 268, "cohesive_energy_eV_per_atom": 5.15, "band_gap_eV": 3.64, "gap_is_direct": false, "least_direct_gap_eV": 3.71, "density_g_per_cm3": 1.76, "volume_Å3_per_atom": 10.61, "magnetic_order": "none", "dimensions_of_bonding": 0, "is_polar": false, "nearest_neighbours_Å": {"H–O": 1.01, "C–H": 1.08, "C–O": 1.23, "C–N": 1.32, "C–C": 1.38, "C–Cl": 1.74}, "neighbours": {"C1": "2 O at 1.23 and 1.31 Å (124° apart) and 1 C at 1.47 Å", "C2": "3 C (1 at 1.39, 1 at 1.40 and 1 at 1.47 Å)", "C3": "1 N at 1.32 Å, 1 C at 1.39 Å (N–C–C 125°) and 1 Cl at 1.74 Å", "C4": "1 H at 1.08 Å, 1 N at 1.33 Å and 1 C at 1.39 Å (N–C–C 123°)", "C5 and C6": "1 H at 1.08 Å and 2 C at 1.38 to 1.40 Å (C–C–C 117 to 119°)", "H1": "1 O at 1.01 Å, facing 1 O at 1.57 Å (O–H···O 176°)", "H2, H3 and H4": "1 C at 1.08 Å", "O1": "1 H at 1.01 Å and 1 C at 1.31 Å", "O2": "1 C at 1.23 Å", "N": "2 C at 1.32 and 1.33 Å (117° apart)", "Cl": "1 C at 1.74 Å"}, "lowest_mixture_of_other_formulas": [{"formula": "NH4Cl", "space_group": "P-43m", "share_of_atoms": 0.429, "formation_energy_eV_per_atom": -0.706, "structure_is_from": "the Materials Project"}, {"formula": "C", "share_of_atoms": 0.357}, {"formula": "CO2", "space_group": "Pa-3", "share_of_atoms": 0.214, "formation_energy_eV_per_atom": -1.384, "structure_is_from": "the Materials Project"}], "energy_above_that_mixture_meV_per_atom": 268}, "measured": ["Measured at 90 K: a = 3.741 Å, b = 5.761 Å, c = 14.737 Å, α = 90.13°, β = 90.75° and γ = 103.17° (Long et al., Acta Crystallographica E, 2006; COD 2211928). The relaxed volume is 4.0% smaller. In the measured cell, the relaxed fractional coordinates put every atom but H within 0.06 Å of its measured place, and every H within 0.22 Å. A measured place of H is often rough, above all where it was found with X-rays, which hardly see H and put it too near the atom that it is bonded to.", "Measured: volume 11.04 Å³/atom (90 K, diffraction).", "Measured: volume 11.01 Å³/atom (90 K, diffraction)."], "notes_on_the_results": {"notes": ["DFT reaches this structure both by itself and after a learned potential has taken the relaxation's first steps. No distortion of lower symmetry was looked for, except any that an order of spins or orbitals brings, so the crystal may be unstable against one.", "The strongest bonds, judged by their lengths, form separate C₆H₄O₂NCl groups, and the shortest contact between those is H–O at 1.57 Å. Between atoms other than H it is O–O at 2.58 Å.", "Another structure of this formula, a measured one (COD 2205754) in space group Pna2_1, made of separate C₆H₄O₂NCl molecules whose atoms are bonded differently, lies 12 meV per atom above the crystal.", "No moments survive from a start with parallel spins.", "The band gap is indirect, from the zone-boundary point k = (0, 0.5, 0) to the zone-boundary point k = (0.5, −0.5, 0). The least direct gap lies at the zone-boundary point k = (0, 0.5, 0). Here k is in the reciprocal axes of the conventional cell."]}, "run_times": {"relaxation_and_ground_state": ["The learned potential PET-MAD, first guess at the structure, which DFT may not use (28 atoms): 21 s on 4 vCPUs (AMD EPYC).", "r²SCAN+rVV10 single point, 2 runs (28 atoms, 30 k-points, spin-polarised): 8 to 9 s each on 16 vCPUs (AMD EPYC).", "r²SCAN+rVV10 relaxation, 5 runs (28 atoms): from 8 s (30 k-points, 2 steps) to 36 s (30 k-points, 13 steps) on 16 vCPUs (AMD EPYC), summing to 87 s.", "r²SCAN+rVV10 single point with band energies, 2 runs (28 atoms, 30 k-points): 7 s (bands at 14 k-points) and 11 s (bands at 101 k-points) on 16 vCPUs.", "Together these used 34 vCPU-minutes."]}}